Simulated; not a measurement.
{"formula": "AgRu(PO4)2", "space_group": "C2/m", "property": "Mössbauer parameters", "of": {"nucleus": "99Ru"}, "method": {"name": "r²SCAN", "program": "dft", "known_error": "In our tests its isomer shifts missed 11 measured ones by 0.06 mm/s on average, of a range of 1.9."}, "notes": ["The parameters are for atoms at rest. Velocities are for the γ ray of 89.4 keV. The coupling is eQVzz, for the excited level's tabulated quadrupole moment Q of +231 mb (Stone, IAEA, INDC(NDS)-0833, 2021).", "The hyperfine field rests on the calculated magnetic order, leaves out its orbital and dipolar parts, which can be as large, and isn't given as a value. In our tests on two oxides, with parallel spins, it was 0.9 and 2.9 times the measured one.", "The isomer shift is against Ru metal, from the density at the nucleus by a straight line that is fitted to the measured shifts of 11 sites. Four of those are complex ions, which we calculated in salts of our own choice. We haven't compared this nucleus's calculated couplings with measured ones.", "The gradients are those of the magnetic state, whose order, uneven filling of the orbitals or slight distortion can give a site a gradient or an asymmetry that the structure's symmetry forbids.", "The gradient at Ru depends on how its open d shell is filled, which spin–orbit coupling, left out here, can change. In our tests on four salts of Fe with nearly degenerate d orbitals, the splittings were mostly 1.6 to 3 times too large.", "Where the asymmetry is near 1, the signs and Vzz's axis say little.", "The remaining notes are on the crystal's structure and ground state.", "Without a U, r²SCAN can turn an insulating oxide or halide with moments into a metal.", "r²SCAN can give a metal moments that are too large, or that the real one lacks, and can choose the wrong order."], "caution": "The crystal's structure or ground state is in some doubt; see the notes after the results.", "values": {"sites": {"Ru": {"isomer_shift_mm_per_s": -0.16, "quadrupole_coupling_mm_per_s": -0.57, "Vzz_1e21_V_per_m2": -7.3, "asymmetry": 0.84, "Vzz_axis": "at 57° to its shortest bond (to O)", "contact_hyperfine_field_T": null}}}, "structure": {"cell": {"a": 8.027, "b": 5.21, "c": 7.206, "beta": 93.24}, "sites": [["Ag", "2a", 0, 0, 0], ["Ru", "2c", 0, 0, 0.5], ["P", "4i", 0.3445, 0, 0.2825], ["O", "4i", 0.2331, 0, 0.4507], ["O", "4i", 0.2575, 0, 0.0941], ["O", "8j", 0.0403, 0.2583, 0.6966]], "relaxed_in": "r²SCAN", "starting_structure": "a calculated one, made by putting other elements into a structure from the Materials Project or the Crystallography Open Database and relaxing it with the learned potential PET-OMat"}, "ground_state": {"method": "r²SCAN", "program": "dft", "energy_above_hull_meV_per_atom": 11, "magnetic_order": "antiferromagnetic"}, "notes_on_the_results": {"notes": ["At Ru the calculation gives a contact hyperfine field of size 41.5 T.", "By Löwdin's projections, Ru's d orbitals hold 5.96 electrons, and dxy + dx²−y² − (dxz + dyz)/2 − dz² is −0.18, with z along the axis of Vzz. These counts move charge from anions to cations, so they compare only between sites with like neighbours, and to about 0.03 electron. A positive imbalance makes Vzz more positive, but uneven p orbitals, which aren't counted, often outweigh it.", "The remaining notes are on the crystal's structure and ground state.", "The ground state leaves out spin–orbit coupling, which is strong on Ru, and can change or remove the moments, and with them the order and any gap."]}, "run_times": {"this_property": ["r²SCAN single point with electric field gradients, 2 runs (24 atoms, spin-polarised): 1.8 min (320 k-points) and 3.1 min (650 k-points) on 16 vCPUs (AMD EPYC).", "r²SCAN single point (24 atoms, 360 k-points, spin-polarised): 2.1 min on 16 vCPUs (AMD EPYC).", "Together these used 1.9 vCPU-hours."]}}